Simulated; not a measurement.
{"formula": "Ba2Pt4AuAs3", "space_group": "P-4m2", "property": "relaxed structure and formation energy", "method": {"name": "r²SCAN", "program": "our DFT code", "known_error": "On compounds other than oxides and halides in our tests, it missed measured formation enthalpies by 0.06 eV per atom and volumes by 1.6% on average. Its competing phases and elements may have used any of our builds. Put on one zero, their energies agreed within 0.13 meV per atom in nine of ten, but about one magnetic run in fifty ended in another state."}, "notes": ["A learned potential took the relaxation's first steps, and DFT finished it. No distortion of lower symmetry was looked for, except any that an order of spins or orbitals brings, so the crystal may be unstable against one.", "The values with spin–orbit coupling rest on a further run, with no atom moved. All the others leave it out. In our tests on six compounds, our DFT code and VASP differed by 0.01 eV per atom on average in the coupling's effect on the formation energy.", "The hull is built from a list of measured and predicted phases of these elements, in the same method. Most of those were relaxed by a learned potential and then loosely by DFT, which in a few left the potential's cell as it was.", "In our tests the cohesive energies of 22 transition metals missed by 0.4 eV per atom on average, and a compound carries its elements' errors in proportion.", "The states at the Fermi level are averaged over about 0.1 eV.", "A label such as Pt1 counts that element's sites, in the structure's order.", "The formation energy is relative to bcc Ba, fcc Pt, fcc Au and black As (not its usual form).", "Our list of phases has no other structure of this formula, so none was compared."], "values": {"formation_energy_eV_per_atom": -0.735, "energy_above_hull_meV_per_atom": 111, "cohesive_energy_eV_per_atom": 4.62, "band_gap_eV": 0.0, "states_at_fermi_level_per_eV_per_atom": 0.43, "unenhanced_sommerfeld_coefficient_mJ_per_K2_per_mol_of_atoms": 1.01, "density_g_per_cm3": 11.47, "volume_Å3_per_atom": 21.39, "magnetic_order": "none", "formation_energy_with_spin_orbit_eV_per_atom": -0.709, "band_gap_with_spin_orbit_eV": 0.0, "states_at_fermi_level_with_spin_orbit_per_eV_per_atom": 0.44, "dimensions_of_bonding": 3, "is_polar": false, "nearest_neighbours_Å": {"Pt–As": 2.49, "Pt–Au": 2.67, "Ba–Au": 3.38}, "neighbours": {"Ba": "2 Au at 3.38 Å, 7 As (2 at 3.38, 4 at 3.54 and 1 at 3.74 Å) and 8 Pt (4 at 3.44 and 4 at 3.46 Å)", "Pt1 and Pt2": "4 As at 2.60 Å, 4 Pt at 3.27 Å and 4 Ba at 3.44 Å [PtAs₄ tetrahedron, angles 102 to 126°]", "Pt3": "3 As (1 at 2.49 and 2 at 2.67 Å), 2 Au at 2.67 Å and 4 Ba at 3.46 Å", "Au": "4 Pt at 2.67 Å, 4 As at 3.27 Å and 4 Ba at 3.38 Å", "As1": "4 Pt at 2.67 Å, 4 Au at 3.27 Å and 4 Ba at 3.38 Å", "As2": "5 Pt (1 at 2.49 and 4 at 2.60 Å) and 5 Ba (4 at 3.54 and 1 at 3.74 Å)"}, "lowest_mixture_of_other_formulas": [{"formula": "BaPtAs", "space_group": "P2_13", "share_of_atoms": 0.34, "formation_energy_eV_per_atom": -1.157, "structure_is_from": "the Materials Project"}, {"formula": "BaPt4As6", "space_group": "C2/c", "share_of_atoms": 0.327, "formation_energy_eV_per_atom": -0.776, "structure_is_from": "the Materials Project"}, {"formula": "Ba2Pt5Au5", "space_group": "Pmmm", "share_of_atoms": 0.24, "formation_energy_eV_per_atom": -0.563, "structure_is_from": "Alexandria"}, {"formula": "Ba2Pt8As", "space_group": "Amm2", "share_of_atoms": 0.093, "formation_energy_eV_per_atom": -0.677, "structure_is_by_analogy": true}], "energy_above_that_mixture_meV_per_atom": 111}, "structure": {"cell": {"a": 4.618, "c": 10.028}, "sites": [["Ba", "2g", 0, 0.5, 0.2541], ["Pt", "1a", 0, 0, 0], ["Pt", "1b", 0.5, 0.5, 0], ["Pt", "2g", 0, 0.5, 0.6332], ["Au", "1c", 0.5, 0.5, 0.5], ["As", "1d", 0, 0, 0.5], ["As", "2g", 0, 0.5, 0.8815]], "relaxed_in": "r²SCAN", "before_relaxation": {"source": "a calculated one from the Alexandria database", "space_group": "P-4m2", "cell": {"a": 4.65, "c": 10.158}, "sites": [["Ba", "2g", 0, 0.5, 0.2539], ["Pt", "1a", 0, 0, 0], ["Pt", "1b", 0.5, 0.5, 0], ["Pt", "2g", 0, 0.5, 0.6344], ["Au", "1c", 0.5, 0.5, 0.5], ["As", "1d", 0, 0, 0.5], ["As", "2g", 0, 0.5, 0.8812]]}}, "notes_on_the_results": {"notes": ["Through its 7 As, Ba shares faces with 2 Ba and 4 Pt, edges with 6 Ba, 5 Pt and 2 Au, and corners with 8 Ba, 11 Pt and 4 Au. Through their 4 As, Pt1 and Pt2 each share faces with 4 Ba, edges with 4 Pt, and corners with 8 Ba and 8 Pt (Pt–As–Pt 117 to 126°). Through its 3 As, Pt3 shares edges with 5 Ba and 2 Au, and corners with 3 Ba, 10 Pt (Pt–As–Pt 105 to 120°) and 4 Au. Through its 4 As, Au shares edges with 4 Ba, 4 Pt and 4 Au, and corners with 8 Ba, 8 Pt and 4 Au (Au–As–Au 180°).", "No lower state came from starting with parallel or opposed spins."]}, "run_times": {"relaxation_and_ground_state": ["The learned potential PET-MAD, first guess at the structure, which DFT may not use (10 atoms): 28 s on 4 vCPUs (AMD EPYC).", "Our DFT code, r²SCAN single point, 8 runs: from 12 s (10 atoms, 144 k-points, light settings) to 1.7 min (20 atoms, 72 k-points, spin-polarised, light settings) on 4 vCPUs (Intel Xeon), summing to 4.7 min.", "Our DFT code, r²SCAN single point, 2 runs (20 atoms, 72 k-points, spin-polarised, light settings): 21 to 25 s each on 16 vCPUs.", "Our DFT code, r²SCAN relaxation (10 atoms, 192 k-points, 5 steps): 12 s on 16 vCPUs (Intel Xeon).", "Our DFT code, r²SCAN single point with band energies (10 atoms, 196 k-points, bands at 121 k-points): 11 s on 16 vCPUs (AMD EPYC).", "Our DFT code, r²SCAN single point with density of states (10 atoms, 147 k-points, 1,176-point k-mesh for the density of states): 12 s on 16 vCPUs (AMD EPYC).", "Our DFT code, r²SCAN+SOC single point with density of states (10 atoms, 147 k-points, 1,176-point k-mesh for the density of states): 88 s on 16 vCPUs (Intel Xeon).", "Together these used 66 vCPU-minutes."]}}